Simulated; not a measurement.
{"formula": "GaRuO4", "space_group": "P2_1/c", "property": "core-level shift in X-ray photoemission", "of": {"line": "O 1s", "reference": "IrO₂, in space group 136"}, "method": {"name": "r²SCAN without spin–orbit coupling, with a core electron taken out of one atom in a supercell of 96 atoms, and the valence electrons relaxed (ΔSCF). Our own script subtracts the reference crystal's result", "program": "VASP 6.6.1, with our DFT code and pydefect 0.10.1 for a charged supercell's images", "known_error": "Our only tests on magnets were ten lines of Fe, Co, Ni, NiO, Co₃Sn₂S₂, CuBi₂O₄ and VN (to which r²SCAN gives moments), of which divalent Cu's lay 1.5 eV below the measured one, and the others from 0.7 below to 0.4 above, while in ionic oxides without moments most lines were about 1 eV too high."}, "notes": ["The spins were started in the crystal's antiferromagnetic order. The reference, IrO₂, is calculated with no moments allowed, so any shift includes what the moments themselves do.", "The hole leaves the supercell charged. The screening part includes a correction of +0.18 eV for its periodic images, with the electrons' permittivity of 9.8 to 13.4 that our DFT code gives in PBEsol+U.", "Counted from the valence band's top, as the known error's measurements of such crystals are too, a shift tells as much of that top as of the atom's charge. Counted from the Fermi level, as most spectra are, the line would lie higher by up to that top's real distance from the conduction band. The top is r²SCAN's, whose error differs between kinds of state, so a small shift between two crystals with unlike tops may be the functional's.", "The sites of O are numbered as the structure lists them, and a value without a site is the mean over its atoms.", "A positive shift is a higher binding energy than the reference's. The initial-state part is from the level's depth in the ground state, and the screening part is positive where the hole is screened less well than in the reference. Satellites, vibrations and surfaces are left out.", "The reference was calculated at its measured structure.", "The remaining notes are on the crystal's structure and ground state.", "r²SCAN can choose the wrong magnetic order, or give one to a crystal that really has none."], "caution": "The crystal's structure or ground state is in some doubt; see the notes after the results.", "structure": {"cell": {"a": 5.458, "b": 4.537, "c": 5.451, "beta": 113.34}, "sites": [["Ga", "2a", 0, 0, 0], ["Ru", "2d", 0.5, 0, 0.5], ["O", "4e", 0.1587, 0.1931, 0.3536], ["O", "4e", 0.3501, 0.7016, 0.6594]], "relaxed_in": "r²SCAN", "starting_structure": "a calculated one from the Alexandria database"}, "values": {"binding_energy_from_the_valence_band_top_eV": 528.49, "binding_energy_shift_eV": -1.51, "initial_state_part_eV": -2.0, "screening_part_eV": 0.5, "binding_energy_from_the_valence_band_top_by_site_eV": {"O1": 528.26, "O2": 528.73}, "binding_energy_shift_by_site_eV": {"O1": -1.74, "O2": -1.27}, "initial_state_part_by_site_eV": {"O1": -2.29, "O2": -1.72}, "screening_part_by_site_eV": {"O1": 0.54, "O2": 0.45}, "counted_from": "the valence band's top", "reference_counted_from": "the Fermi level"}, "ground_state": {"method": "r²SCAN", "program": "our DFT code", "energy_above_hull_meV_per_atom": 5, "magnetic_order": "antiferromagnetic"}, "notes_on_the_results": {"notes": ["The level's depth is from the crystal's own cell, and the screening part from two runs of the supercell with the same settings, with the hole and without. There the hole's atom is a species of its own, and the others may have softer PAW files. With the hole at O2, the charged supercell's net moment was held at its value without the hole, since photoemission turns no valence spin over.", "The remaining notes are on the crystal's structure and ground state.", "Without a U, the gap in r²SCAN of a compound with moments on an open d shell can be several times too narrow.", "The ground state leaves out spin–orbit coupling, which is strong on Ru, and can change or remove the moments, and with them the order and any gap."]}, "run_times": {"this_property": ["Our DFT code, PBEsol+U DFPT permittivity and Born charges with their ground state (24 atoms, 144 k-points, further k-points of its own for the field's response, spin-polarised): 3.0 min on 16 vCPUs (AMD EPYC).", "pydefect, image-charge correction: 1 s on 4 vCPUs (AMD EPYC).", "Its runs, timed or not, include those on its reference."]}}